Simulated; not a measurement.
{"series": "Nb adatoms at a B step (with a triangular microfacet) of metals' close-packed faces", "what_changes": "the substrate's metal", "about": "These values are gathered from the members' own records, and the series may have further members that aren't given here. A pair of members is compared in the methods that have both. The methods disagree on it if two put it in opposite orders, each by more than any stated margin, and it's otherwise too close to tell if one is within that margin. Signs are counted likewise. A percentage is null where the mean size is within the margin. Agreement between methods doesn't show that they're right.", "quantities": [{"quantity": "barrier for hopping along the step's foot, in eV", "methods_and_checks": ["Plane-wave PAW in the DFT code. Sites and paths were searched on a learned potential that was corrected to each member's first method, and were converged in every semilocal one, while any hybrid's values are single points. The steps lie only four to six rows apart, and wider terraces weren't tried. That, the slab's thinness and its k-mesh can each move a small value by a large part of itself. A barrier for hopping is the highest saddle on the lowest route that was found from the adatom's lowest site to a copy of it, less that site's energy. Against 5 measured barriers along steps, r²SCAN+rVV10's median error is 35% (0.27 eV), and against 10 measured Ehrlich–Schwoebel barriers it is 0.15 eV (120% of their mean size), with 0.68 eV the worst. PBEsol's are 39% and 136%, and RPBE's 30% and 98%. Always guessing the median measured value would err by 18% and 0.05 eV (44%), so both miss our marks. It was noticed afterwards that one measured descent probably counts from a trap at the step's brink. Counted so, r²SCAN+rVV10's median error falls to 0.10 eV (85%), which still misses. Real steps have kinks, at which descent can be easier."], "members": [{"member": "Mg(0001)", "note": "Its own record lists a doubt, and the adatom is only metastable on the surface.", "r²SCAN+rVV10": 0.085, "PBEsol": 0.061, "RPBE": 0.119}, {"member": "Ti(0001)", "note": "Its own record lists a doubt, and the adatom is only metastable on the surface.", "PBEsol": 0.435, "r²SCAN+rVV10": 0.372, "RPBE": 0.323}, {"member": "Co(0001)", "RPBE": 0.244, "r²SCAN+rVV10": 0.182}, {"member": "fcc Co(111)", "RPBE": 0.045, "r²SCAN+rVV10": 0.077}, {"member": "Ni(111)", "note": "Its own record lists a doubt, and the adatom is only metastable on the surface.", "RPBE": 0.293, "r²SCAN+rVV10": 0.289}, {"member": "Cu(111)", "note": "Its own record lists a doubt, and the adatom is only metastable on the surface.", "r²SCAN+rVV10": 0.194, "PBEsol": 0.266, "RPBE": 0.193}, {"member": "Zr(0001)", "note": "Its own record lists a doubt, and the adatom is only metastable on the surface.", "PBEsol": 0.279, "r²SCAN+rVV10": 0.274, "RPBE": 0.238}, {"member": "Ru(0001)", "note": "Its own record lists a doubt.", "PBEsol": 0.542, "r²SCAN+rVV10": 0.557}, {"member": "Rh(111)", "note": "Its own record lists a doubt, and the adatom is only metastable on the surface.", "PBEsol": 0.434, "r²SCAN+rVV10": 0.424, "RPBE": 0.352}, {"member": "Pd(111)", "note": "Its own record lists a doubt, and the adatom is only metastable on the surface.", "PBEsol": 0.399, "r²SCAN+rVV10": 0.423, "RPBE": 0.22}, {"member": "Ag(111)", "note": "Its own record lists a doubt, and the adatom is only metastable on the surface.", "r²SCAN+rVV10": 0.255, "PBEsol": 0.299, "RPBE": 0.241}, {"member": "Re(0001)", "r²SCAN+rVV10": 0.266, "PBEsol": 0.232, "RPBE": 0.233}, {"member": "Os(0001)", "r²SCAN+rVV10": 0.728, "PBEsol": 0.703, "RPBE": 0.662}, {"member": "Ir(111)", "note": "Its own record lists a doubt.", "r²SCAN+rVV10": 0.783, "PBEsol": 0.736, "RPBE": 0.663}, {"member": "Pt(111)", "note": "Its own record lists a doubt, and the adatom is only metastable on the surface.", "PBEsol": 0.667, "r²SCAN+rVV10": 0.635, "RPBE": 0.484}]}, {"quantity": "Ehrlich–Schwoebel barrier, by a hop, in eV", "methods_and_checks": ["Plane-wave PAW in the DFT code. Sites and paths were searched on a learned potential that was corrected to each member's first method, and were converged in every semilocal one, while any hybrid's values are single points. The steps lie only four to six rows apart, and wider terraces weren't tried. That, the slab's thinness and its k-mesh can each move a small value by a large part of itself. An Ehrlich–Schwoebel barrier is the descent's saddle less that of the terrace's hop. Against 5 measured barriers along steps, r²SCAN+rVV10's median error is 35% (0.27 eV), and against 10 measured Ehrlich–Schwoebel barriers it is 0.15 eV (120% of their mean size), with 0.68 eV the worst. PBEsol's are 39% and 136%, and RPBE's 30% and 98%. Always guessing the median measured value would err by 18% and 0.05 eV (44%), so both miss our marks. It was noticed afterwards that one measured descent probably counts from a trap at the step's brink. Counted so, r²SCAN+rVV10's median error falls to 0.10 eV (85%), which still misses. Real steps have kinks, at which descent can be easier."], "members": [{"member": "Mg(0001)", "note": "Its own record lists a doubt, and the adatom is only metastable on the surface.", "r²SCAN+rVV10": 0.649, "PBEsol": 0.708, "RPBE": 0.561}, {"member": "Ti(0001)", "note": "Its own record lists a doubt, and the adatom is only metastable on the surface.", "PBEsol": 1.294, "RPBE": 1.317}, {"member": "Co(0001)", "RPBE": 0.888, "r²SCAN+rVV10": 1.016}, {"member": "fcc Co(111)", "RPBE": 0.895}, {"member": "Ni(111)", "note": "Its own record lists a doubt, and the adatom is only metastable on the surface.", "RPBE": 1.11}, {"member": "Cu(111)", "note": "Its own record lists a doubt, and the adatom is only metastable on the surface.", "r²SCAN+rVV10": 0.827, "PBEsol": 0.949, "RPBE": 0.767}, {"member": "Zr(0001)", "note": "Its own record lists a doubt, and the adatom is only metastable on the surface.", "r²SCAN+rVV10": 1.05, "RPBE": 0.894}, {"member": "Ru(0001)", "note": "Its own record lists a doubt."}, {"member": "Rh(111)", "note": "Its own record lists a doubt, and the adatom is only metastable on the surface.", "PBEsol": 0.882, "r²SCAN+rVV10": 0.911}, {"member": "Pd(111)", "note": "Its own record lists a doubt, and the adatom is only metastable on the surface.", "PBEsol": 1.36, "r²SCAN+rVV10": 1.358, "RPBE": 1.228}, {"member": "Ag(111)", "note": "Its own record lists a doubt, and the adatom is only metastable on the surface.", "r²SCAN+rVV10": 0.651, "PBEsol": 0.738, "RPBE": 0.577}, {"member": "Re(0001)", "r²SCAN+rVV10": 1.273, "PBEsol": 1.257, "RPBE": 1.133}, {"member": "Os(0001)"}, {"member": "Ir(111)", "note": "Its own record lists a doubt.", "r²SCAN+rVV10": 0.525, "PBEsol": 0.463, "RPBE": 0.444}, {"member": "Pt(111)", "note": "Its own record lists a doubt, and the adatom is only metastable on the surface.", "PBEsol": 0.899, "r²SCAN+rVV10": 0.987}]}, {"quantity": "Ehrlich–Schwoebel barrier, by exchange, in eV", "methods_and_checks": ["Plane-wave PAW in the DFT code. Sites and paths were searched on a learned potential that was corrected to each member's first method, and were converged in every semilocal one, while any hybrid's values are single points. The steps lie only four to six rows apart, and wider terraces weren't tried. That, the slab's thinness and its k-mesh can each move a small value by a large part of itself. An Ehrlich–Schwoebel barrier is the descent's saddle less that of the terrace's hop. Against 5 measured barriers along steps, r²SCAN+rVV10's median error is 35% (0.27 eV), and against 10 measured Ehrlich–Schwoebel barriers it is 0.15 eV (120% of their mean size), with 0.68 eV the worst. PBEsol's are 39% and 136%, and RPBE's 30% and 98%. Always guessing the median measured value would err by 18% and 0.05 eV (44%), so both miss our marks. It was noticed afterwards that one measured descent probably counts from a trap at the step's brink. Counted so, r²SCAN+rVV10's median error falls to 0.10 eV (85%), which still misses. Real steps have kinks, at which descent can be easier."], "members": [{"member": "Mg(0001)", "note": "Its own record lists a doubt, and the adatom is only metastable on the surface.", "r²SCAN+rVV10": -0.159, "PBEsol": -0.068, "RPBE": -0.18}, {"member": "Ti(0001)", "note": "Its own record lists a doubt, and the adatom is only metastable on the surface.", "PBEsol": 0.1, "RPBE": 0.109}, {"member": "Co(0001)", "RPBE": 0.196, "r²SCAN+rVV10": 0.195}, {"member": "fcc Co(111)", "RPBE": 0.175}, {"member": "Ni(111)", "note": "Its own record lists a doubt, and the adatom is only metastable on the surface.", "RPBE": -0.003}, {"member": "Cu(111)", "note": "Its own record lists a doubt, and the adatom is only metastable on the surface.", "r²SCAN+rVV10": 0.022, "PBEsol": -0.012, "RPBE": -0.03}, {"member": "Zr(0001)", "note": "Its own record lists a doubt, and the adatom is only metastable on the surface.", "r²SCAN+rVV10": 0.03, "RPBE": -0.02}, {"member": "Ru(0001)", "note": "Its own record lists a doubt."}, {"member": "Rh(111)", "note": "Its own record lists a doubt, and the adatom is only metastable on the surface.", "PBEsol": 0.285, "r²SCAN+rVV10": 0.289, "RPBE": 0.226}, {"member": "Pd(111)", "note": "Its own record lists a doubt, and the adatom is only metastable on the surface.", "PBEsol": 0.035, "r²SCAN+rVV10": 0.089, "RPBE": 0.054}, {"member": "Ag(111)", "note": "Its own record lists a doubt, and the adatom is only metastable on the surface.", "r²SCAN+rVV10": -0.008, "PBEsol": -0.033, "RPBE": -0.058}, {"member": "Re(0001)", "r²SCAN+rVV10": 0.832, "PBEsol": 0.81, "RPBE": 0.792}, {"member": "Os(0001)"}, {"member": "Ir(111)", "note": "Its own record lists a doubt.", "r²SCAN+rVV10": 0.114, "PBEsol": 0.125, "RPBE": 0.114}, {"member": "Pt(111)", "note": "Its own record lists a doubt, and the adatom is only metastable on the surface.", "PBEsol": 0.105, "r²SCAN+rVV10": 0.149, "RPBE": 0.139}]}, {"quantity": "energy at the step's foot, from the terrace, in eV", "methods_and_checks": ["Plane-wave PAW in the DFT code. Sites and paths were searched on a learned potential that was corrected to each member's first method, and were converged in every semilocal one, while any hybrid's values are single points. The steps lie only four to six rows apart, and wider terraces weren't tried. That, the slab's thinness and its k-mesh can each move a small value by a large part of itself. It is negative where the step's foot binds the adatom more strongly than the terrace does. It wasn't checked against measurements."], "members": [{"member": "Mg(0001)", "note": "Its own record lists a doubt, and the adatom is only metastable on the surface.", "PBEsol": -1.068, "RPBE": -0.88}, {"member": "Al(111)", "note": "Its own record lists a doubt, and the adatom is only metastable on the surface.", "r²SCAN+rVV10": -1.504, "PBEsol": -1.545, "RPBE": -1.421}, {"member": "Ti(0001)", "note": "Its own record lists a doubt, and the adatom is only metastable on the surface.", "PBEsol": -1.274, "RPBE": -1.065}, {"member": "Co(0001)", "RPBE": -0.574, "r²SCAN+rVV10": -0.663}, {"member": "fcc Co(111)", "RPBE": -0.364, "r²SCAN+rVV10": -0.532}, {"member": "Ni(111)", "note": "Its own record lists a doubt, and the adatom is only metastable on the surface.", "RPBE": -1.041}, {"member": "Cu(111)", "note": "Its own record lists a doubt, and the adatom is only metastable on the surface.", "r²SCAN+rVV10": -1.033, "RPBE": -0.902}, {"member": "Zr(0001)", "note": "Its own record lists a doubt, and the adatom is only metastable on the surface.", "r²SCAN+rVV10": -1.116, "RPBE": -1.139}, {"member": "Ru(0001)", "note": "Its own record lists a doubt."}, {"member": "Rh(111)", "note": "Its own record lists a doubt, and the adatom is only metastable on the surface.", "PBEsol": -0.89, "r²SCAN+rVV10": -0.864, "RPBE": -0.707}, {"member": "Pd(111)", "note": "Its own record lists a doubt, and the adatom is only metastable on the surface.", "PBEsol": -1.476, "r²SCAN+rVV10": -1.509, "RPBE": -1.27}, {"member": "Ag(111)", "note": "Its own record lists a doubt, and the adatom is only metastable on the surface.", "PBEsol": -0.974}, {"member": "Re(0001)", "r²SCAN+rVV10": -0.956, "PBEsol": -0.967, "RPBE": -0.793}, {"member": "Os(0001)"}, {"member": "Ir(111)", "note": "Its own record lists a doubt.", "r²SCAN+rVV10": -0.988, "RPBE": -0.754}, {"member": "Pt(111)", "note": "Its own record lists a doubt, and the adatom is only metastable on the surface.", "PBEsol": -1.268}]}, {"quantity": "adsorption energy at the step's foot, in eV", "methods_and_checks": ["Plane-wave PAW in the DFT code. Sites and paths were searched on a learned potential that was corrected to each member's first method, and were converged in every semilocal one, while any hybrid's values are single points. The steps lie only four to six rows apart, and wider terraces weren't tried. That, the slab's thinness and its k-mesh can each move a small value by a large part of itself. An adsorption energy is from the clean slab and the free atom, and is negative where the atom binds. Against 26 measured adsorption energies of metal atoms, nearly all on metals, r²SCAN+rVV10's median error is 26% (0.53 eV; always guessing the measured median gives 15%), and it binds too strongly in 21. That misses our mark of 10%."], "members": [{"member": "Mg(0001)", "note": "Its own record lists a doubt, and the adatom is only metastable on the surface.", "r²SCAN+rVV10": -3.511, "PBEsol": -3.983, "RPBE": -3.229}, {"member": "Al(111)", "note": "Its own record lists a doubt, and the adatom is only metastable on the surface.", "r²SCAN+rVV10": -5.098, "PBEsol": -6.065, "RPBE": -4.954}, {"member": "Ti(0001)", "note": "Its own record lists a doubt, and the adatom is only metastable on the surface.", "PBEsol": -7.282, "r²SCAN+rVV10": -6.162, "RPBE": -5.921}, {"member": "Co(0001)", "RPBE": -5.854, "r²SCAN+rVV10": -6.093}, {"member": "fcc Co(111)", "RPBE": -5.741, "r²SCAN+rVV10": -6.132}, {"member": "Ni(111)", "note": "Its own record lists a doubt, and the adatom is only metastable on the surface.", "RPBE": -6.05, "r²SCAN+rVV10": -6.239}, {"member": "Cu(111)", "note": "Its own record lists a doubt, and the adatom is only metastable on the surface.", "r²SCAN+rVV10": -4.515, "PBEsol": -5.275, "RPBE": -3.958}, {"member": "Zr(0001)", "note": "Its own record lists a doubt, and the adatom is only metastable on the surface.", "PBEsol": -6.843, "r²SCAN+rVV10": -5.841, "RPBE": -5.628}, {"member": "Ru(0001)", "note": "Its own record lists a doubt.", "PBEsol": -8.168, "r²SCAN+rVV10": -7.312, "RPBE": -6.748}, {"member": "Rh(111)", "note": "Its own record lists a doubt, and the adatom is only metastable on the surface.", "PBEsol": -8.537, "r²SCAN+rVV10": -7.724, "RPBE": -7.074}, {"member": "Pd(111)", "note": "Its own record lists a doubt, and the adatom is only metastable on the surface.", "PBEsol": -8.427, "r²SCAN+rVV10": -7.393, "RPBE": -6.868}, {"member": "Ag(111)", "note": "Its own record lists a doubt, and the adatom is only metastable on the surface.", "r²SCAN+rVV10": -3.522, "PBEsol": -4.188, "RPBE": -2.99}, {"member": "Re(0001)", "r²SCAN+rVV10": -7.113, "PBEsol": -7.937, "RPBE": -6.587}, {"member": "Os(0001)", "r²SCAN+rVV10": -7.56, "PBEsol": -8.359, "RPBE": -6.972}, {"member": "Ir(111)", "note": "Its own record lists a doubt.", "r²SCAN+rVV10": -8.14, "PBEsol": -8.861, "RPBE": -7.42}, {"member": "Pt(111)", "note": "Its own record lists a doubt, and the adatom is only metastable on the surface.", "PBEsol": -8.81, "r²SCAN+rVV10": -8.066, "RPBE": -7.374}], "agreement": {"margin": 0.02, "all methods": {"on_each_member's_sign": {"agree": 16, "disagree": 0}, "on_each_pair's_order": {"agree": 117, "disagree": 3}}, "RPBE against r²SCAN+rVV10": {"on_each_member's_sign": {"agree": 16, "disagree": 0}, "on_each_pair's_order": {"agree": 118, "disagree": 1, "too_close_to_tell": 1}, "mean_difference": 0.441, "mean_absolute_difference_as_percent_of_the_mean_size": 7.0, "mean_absolute_difference_in_changes_between_members_as_percent_of_their_mean_size": 13.2}, "PBEsol against r²SCAN+rVV10": {"on_each_member's_sign": {"agree": 13, "disagree": 0}, "on_each_pair's_order": {"agree": 76, "disagree": 1, "too_close_to_tell": 1}, "mean_difference": -0.829, "mean_absolute_difference_as_percent_of_the_mean_size": 13.2, "mean_absolute_difference_in_changes_between_members_as_percent_of_their_mean_size": 10.3}}}]}